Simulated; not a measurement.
{"formula": "C4H10Cl2GaN", "space_group": "P2_1/c", "property": "electric field gradients and quadrupole couplings", "method": {"name": "r²SCAN+rVV10", "program": "dft", "known_error": "In our tests on 74 crystals, 83 quadrupole couplings of various elements lay typically 10% from the measured ones, and within 25% four times in five, though small ones can be far off."}, "notes": ["The gradients are for atoms at rest. Vzz is the tensor's principal value of largest size. A coupling is the size of eQVzz/h, for the isotope's tabulated quadrupole moment Q (Stone, IAEA, INDC(NDS)-0833, 2021). A site's number counts its element's sites in the structure's order.", "Our tests had no ²H, and no ¹⁴N in a molecule. Where water or a CH₃, NH₃ or NH₄ group turns, a measured coupling is an average, and can be far smaller.", "The remaining notes are on the crystal's structure and ground state.", "In a crystal of molecules, the gap in r²SCAN+rVV10 was typically 35 to 45% narrower than by G₀W₀ in our tests."], "caution": "Some of these results are doubtful; see the notes after them.", "structure": {"cell": {"a": 6.391, "b": 11.619, "c": 11.663, "beta": 116.07}, "sites": [["N", "4e", 0.1912, 0.0193, 0.1124], ["H", "4e", 0.0262, 0.5274, 0.2269], ["H", "4e", 0.0381, 0.6171, 0.7491], ["H", "4e", 0.1926, 0.5502, 0.8983], ["H", "4e", 0.2442, 0.1902, 0.2775], ["H", "4e", 0.32, 0.0553, 0.0941], ["H", "4e", 0.3764, 0.0495, 0.7389], ["H", "4e", 0.4101, 0.0822, 0.6001], ["H", "4e", 0.4362, 0.6629, 0.7602], ["H", "4e", 0.4557, 0.1244, 0.4159], ["H", "4e", 0.5231, 0.155, 0.288], ["Ga", "4e", 0.0865, 0.6124, 0.4932], ["C", "4e", 0.1128, 0.5355, 0.7954], ["C", "4e", 0.2962, 0.0079, 0.2558], ["C", "4e", 0.3845, 0.1265, 0.3121], ["C", "4e", 0.4984, 0.5766, 0.7961], ["Cl", "4e", 0.017, 0.2309, 0.4473], ["Cl", "4e", 0.345, 0.6501, 0.425]], "relaxed_in": "r²SCAN+rVV10", "starting_structure": "a measured one from the Crystallography Open Database"}, "values": {"sites": {"N": {"Vzz_1e21_V_per_m2": 3.58, "asymmetry": 0.91, "isotope": "14N", "quadrupole_coupling_size_MHz": 1.77, "highest_NQR_line_MHz": 1.73}, "H1": {"Vzz_1e21_V_per_m2": 2.77, "asymmetry": 0.04, "isotope": "2H", "quadrupole_coupling_size_MHz": 0.191, "highest_NQR_line_MHz": 0.145}, "H2": {"Vzz_1e21_V_per_m2": 2.75, "asymmetry": 0.04, "isotope": "2H", "quadrupole_coupling_size_MHz": 0.19, "highest_NQR_line_MHz": 0.144}, "H3": {"Vzz_1e21_V_per_m2": 2.81, "asymmetry": 0.03, "isotope": "2H", "quadrupole_coupling_size_MHz": 0.194, "highest_NQR_line_MHz": 0.147}, "H4": {"Vzz_1e21_V_per_m2": 2.77, "asymmetry": 0.04, "isotope": "2H", "quadrupole_coupling_size_MHz": 0.192, "highest_NQR_line_MHz": 0.145}, "H5": {"Vzz_1e21_V_per_m2": 3.25, "asymmetry": 0.1, "isotope": "2H", "quadrupole_coupling_size_MHz": 0.224, "highest_NQR_line_MHz": 0.174}, "H6": {"Vzz_1e21_V_per_m2": 2.78, "asymmetry": 0.03, "isotope": "2H", "quadrupole_coupling_size_MHz": 0.192, "highest_NQR_line_MHz": 0.146}, "H7": {"Vzz_1e21_V_per_m2": 2.82, "asymmetry": 0.03, "isotope": "2H", "quadrupole_coupling_size_MHz": 0.195, "highest_NQR_line_MHz": 0.148}, "H8": {"Vzz_1e21_V_per_m2": 2.79, "asymmetry": 0.03, "isotope": "2H", "quadrupole_coupling_size_MHz": 0.193, "highest_NQR_line_MHz": 0.146}, "H9": {"Vzz_1e21_V_per_m2": 2.82, "asymmetry": 0.03, "isotope": "2H", "quadrupole_coupling_size_MHz": 0.195, "highest_NQR_line_MHz": 0.148}, "H10": {"Vzz_1e21_V_per_m2": 2.76, "asymmetry": 0.04, "isotope": "2H", "quadrupole_coupling_size_MHz": 0.191, "highest_NQR_line_MHz": 0.145}, "Ga": {"Vzz_1e21_V_per_m2": 3.52, "asymmetry": 0.93, "isotope": "69Ga", "quadrupole_coupling_size_MHz": 14.6, "highest_NQR_line_MHz": 8.26}, "C1": {"Vzz_1e21_V_per_m2": 0.74, "asymmetry": 0.28}, "C2": {"Vzz_1e21_V_per_m2": 3.4, "asymmetry": 0.02}, "C3": {"Vzz_1e21_V_per_m2": 0.63, "asymmetry": 0.25}, "C4": {"Vzz_1e21_V_per_m2": 0.64, "asymmetry": 0.07}, "Cl1": {"Vzz_1e21_V_per_m2": 18.0, "asymmetry": 0.06, "Vzz_axis": "towards a neighbouring Ga", "isotope": "35Cl", "quadrupole_coupling_size_MHz": 35.6, "highest_NQR_line_MHz": 17.8}, "Cl2": {"Vzz_1e21_V_per_m2": 17.8, "asymmetry": 0.05, "Vzz_axis": "towards a neighbouring Ga", "isotope": "35Cl", "quadrupole_coupling_size_MHz": 35.1, "highest_NQR_line_MHz": 17.6}}}, "ground_state": {"method": "r²SCAN+rVV10", "program": "dft", "energy_above_hull_meV_per_atom": 52, "magnetic_order": "none"}, "notes_on_the_results": {"notes": ["By Löwdin's projections, Cl1's p orbital along the axis of Vzz holds 1.62 electrons, and the two across it 1.91 each on average; Cl2's p orbital along the axis of Vzz holds 1.62 electrons, and the two across it 1.92 each on average. These counts move charge from anions to cations, so they compare only between sites with like neighbours, and to about 0.03 electron. In our tests such counts followed large changes of a gradient, but not always those of about 10%.", "Where the asymmetry is near 1, Vzz's sign and axis say little."]}, "run_times": {"this_property": ["r²SCAN+rVV10 single point with electric field gradients (72 atoms, 60 k-points): 33 s on 16 vCPUs (Intel Xeon).", "r²SCAN+rVV10 single point (72 atoms, 60 k-points): 24 s on 16 vCPUs (AMD EPYC).", "Together these used 15 vCPU-minutes."]}}